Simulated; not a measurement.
{"fragment": "SiC", "formula": "SiC", "face": "tetragonal WSi₂(112)", "about": "Part of a survey of atoms and small clusters of C, B, Si and P, some with N or O, which a precursor or co-reactant might leave in the thermal atomic layer deposition of WSi2 on itself. The slab was cut from the crystal at rev-vdW-DF2's lattice (a = 3.226, c = 7.858 Å), and is 8.4 Å thick, with its lowest 57% of atoms held and Si outermost. In rev-vdW-DF2 it had the lowest surface energy of 19 endings of 9 low-index faces that aren't polar, each in its smallest cell, at chemical potentials midway between those of the film's equilibria with its two neighbouring solids. In rev-vdW-DF2's tests of this slab with Cl, CO and an adatom, a finer k-mesh than the energies' moved an energy of adsorption by up to 0.005 eV (0.3%), a wider cell (where the site was the same) by 0.04 eV (2.4%), and more held layers by 0.09 eV (5.5%), where the percentages are of those energies' mean size. Its outer atoms shift off their symmetric places, in patterns that lie within 0.02 eV a cell of one another. The film is taken to be this form of the crystal, though it may grow in another, or be amorphous.", "method": "Plane-wave PAW DFT. rev-vdW-DF2 made the structures and vibrations, from starts that learned potentials proposed, and r²SCAN+rVV10, optB88-vdW and RPBE are single points on those structures. optB88-vdW is close kin to rev-vdW-DF2, so their agreement shows little, and RPBE has no dispersion, so it binds large fragments too weakly. A star marks what is adsorbed. Each fragment is alone in its cell on a clean face, where a film that grows is crowded and rough. Energies are electronic, with no zero-point energy unless they say so. The slab is W24Si60, with its lowest 48 atoms held, in a cell of 1.24 nm² by 22.5 Å, with a dipole correction. Its k-mesh is 2×2 shifted for structures and 3×3 for energies, which are extrapolated from a Gaussian smearing of 0.2 eV. Each energy had a search for lower electronic states. rev-vdW-DF2's also tested for a magnet, and the other methods have spin only where it found one. Free molecules and solids were relaxed in rev-vdW-DF2 too, in cells and meshes of their own, and each method has one cutoff for them and the slab. Atoms count as bonded within 1.22 times the sum of their covalent radii plus 0.1 Å, and hollows of different stacking aren't told apart. Wavenumbers are with the slab held still, so by the reduced mass the stretch of a bond to one of its atoms is too low, by up to about half where that atom is much the lighter.", "search": "The learned potential PET-MAD relaxed 40 starts, which were made by docking it at random sites. It then tried 16 changes to the lowest. Another learned potential relaxed 48 more starts. DFT relaxed 4 of the proposed structures.", "known_errors": ["Against 9 binding energies of H, O and small molecules on Ru, Rh and Ir, derived from measurements, the mean absolute error was 0.33 eV (29% of the mean size) in rev-vdW-DF2, 0.49 (43%) in r²SCAN+rVV10, 0.33 (29%) in optB88-vdW and 0.29 (25%) in RPBE. In rev-vdW-DF2, all of them were too strong. RPBE's error is mostly that of NH₃ and two alkanes, which it binds too weakly or not at all. In rev-vdW-DF2, 7 differences between them of over 0.2 eV (0.61 on average) were 25% off, and 100% had the right sign. So rev-vdW-DF2 missed our pass mark (0.2 eV and 25%, with differences under 50% off and 85% right in sign). Trends between faces are barely tested. No measured case had a halogen, a precursor or a large ligand, or was on Mo or a compound.", "No measured case had B, Si, P, a bare cluster or a C–C scission, and the error in an energy of formation grows with each atom.", "A random 75 early fragments were searched again, about three times as hard and from another seed. In rev-vdW-DF2 that found a state over 0.1 eV lower (3% of a mean formation energy) in 6 of them, by at most 0.8 eV. The larger ones among them had had about 50 to 65 starts on PET-MAD, where later ones have 112."], "formation_energy_eV": {"reaction": "CH4(g) + SiH4(g) → SiC* + 4 H2(g)", "rev-vdW-DF2": 1.26, "r²SCAN+rVV10": 1.51, "optB88-vdW": 1.34, "RPBE": 1.82, "range": "0.56 eV, 38% of their mean size (0.25 eV without RPBE)", "signs": "agree"}, "in_rev-vdW-DF2": {"bonded": "C to 2 Si and 1 W; Si to 2 Si and 1 W", "bonds_to_the_slab_Å": {"C1–Si(s)": [1.83, 1.89], "C1–W(s)": [2.29], "Si2–Si(s)": [2.44, 2.87], "Si2–W(s)": [2.74]}, "own_bonds_Å": {"C1–Si2": 1.9}, "bader_charge_e": -1.57, "bader_charges_e": {"C1": -2.33, "Si2": 0.75}, "work_function_eV": {"clean": 4.63, "with_it": 4.76}, "d_band_centre_of_the_bonded_atoms_when_clean_eV": -0.31, "largest_move_of_a_slab_atom_Å": 0.56, "wavenumbers_cm-1": "149 233 295 439 597 785", "poses_and_their_eV_above_it_on_the_structures_mesh": [["C to 2 Si and 1 W; Si to 2 Si and 1 W", 0.0], ["C to 2 Si and 1 W; Si to 3 Si and 1 W", 0.07], ["C to 2 Si and 1 W; Si to 3 Si and 1 W", 0.12]], "structure_Å": "C1 0.00 0.00 0.61; Si2 0.00 -1.71 1.43; W(s) -0.04 -1.30 -1.28; Si(s) -1.05 1.10 -0.41; Si(s) 1.79 0.23 0.07; Si(s) 2.22 -2.14 -0.35; Si(s) -1.86 -2.60 0.13"}, "doubts": ["Some of these results are doubtful; see the notes after them."], "notes_on_the_results": {"doubts": ["It moves distant atoms of the slab by up to 0.51 Å, so its energy may include a change of the face itself."]}, "run_times": ["a search for a fragment's poses with the learned potential PET-MAD (86 atoms): 183 s on 16 vCPUs (Intel Xeon).", "relaxations with a learned potential, and not DFT (86 atoms): 4 s on one shared H100.", "rev-vdW-DF2 relaxation of a slab, 5 runs (84 to 86 atoms): 26 to 168 s each on 16 vCPUs (AMD EPYC, Intel Xeon).", "rev-vdW-DF2 single point on a slab, with a search for lower electronic states, 4 runs (84 to 86 atoms): 18 to 300 s each on 16 vCPUs (AMD EPYC).", "r²SCAN+rVV10 single point on a slab, with a search for lower electronic states, 2 runs (84 to 86 atoms): 68 to 142 s each on 16 vCPUs (AMD EPYC, Intel Xeon).", "optB88-vdW single point on a slab, with a search for lower electronic states, 2 runs (84 to 86 atoms): 23 to 70 s each on 16 vCPUs (AMD EPYC).", "RPBE single point on a slab, with a search for lower electronic states, 2 runs (84 to 86 atoms): 18 to 22 s each on 16 vCPUs (AMD EPYC).", "rev-vdW-DF2 force constants of an adsorbate by finite differences in the DFT code (86 atoms): 204 s on 16 vCPUs (Intel Xeon)."]}